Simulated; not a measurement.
{"formula": "Sr2NiPdAs4", "space_group": "Amm2", "property": "relaxed structure and formation energy", "method": {"name": "r²SCAN", "program": "dft", "known_error": "On compounds other than oxides and halides in our tests, it missed measured formation enthalpies by 0.06 eV per atom and volumes by 1.6% on average. Its competing phases and elements may have used any of our builds. Put on one zero, their energies agreed within 0.13 meV per atom in nine of ten, but about one magnetic run in fifty ended in another state."}, "notes": ["A learned potential took the relaxation's first steps, and DFT finished it. No distortion of lower symmetry was looked for, except any that an order of spins or orbitals brings, so the crystal may be unstable against one.", "The hull is built from a list of measured and predicted phases of these elements, in the same method. Most of those were relaxed by a learned potential and then loosely by DFT, which in a few left the potential's cell as it was.", "In our tests the cohesive energies of 22 transition metals missed by 0.4 eV per atom on average, and a compound carries its elements' errors in proportion.", "The states at the Fermi level are averaged over about 0.1 eV.", "A label such as Sr1 counts that element's sites, in the structure's order.", "Our list of phases has no other structure of this formula, so none was compared."], "structure": {"cell": {"a": 4.505, "b": 4.479, "c": 16.709}, "sites": [["Sr", "2a", 0, 0, 0], ["Sr", "2b", 0.5, 0, 0.2116], ["Ni", "2a", 0, 0, 0.7927], ["Pd", "2b", 0.5, 0, 0.4219], ["As", "2a", 0, 0, 0.3524], ["As", "2a", 0, 0, 0.6509], ["As", "2b", 0.5, 0, 0.5719], ["As", "2b", 0.5, 0, 0.8504]], "relaxed_in": "r²SCAN", "before_relaxation": {"source": "a calculated one from the Open Quantum Materials Database", "space_group": "Amm2", "cell": {"a": 4.568, "b": 4.46, "c": 16.865}, "sites": [["Sr", "2a", 0, 0, 0], ["Sr", "2b", 0.5, 0, 0.2115], ["Ni", "2a", 0, 0, 0.7911], ["Pd", "2b", 0.5, 0, 0.4227], ["As", "2a", 0, 0, 0.3533], ["As", "2a", 0, 0, 0.65], ["As", "2b", 0.5, 0, 0.5719], ["As", "2b", 0.5, 0, 0.8487]]}}, "values": {"formation_energy_eV_per_atom": -0.837, "energy_above_hull_meV_per_atom": 11, "cohesive_energy_eV_per_atom": 3.82, "band_gap_eV": 0.0, "states_at_fermi_level_per_eV_per_atom": 0.3, "unenhanced_sommerfeld_coefficient_mJ_per_K2_per_mol_of_atoms": 0.71, "density_g_per_cm3": 6.3, "volume_Å3_per_atom": 21.07, "magnetic_order": "none", "dimensions_of_bonding": 3, "is_polar": true, "nearest_neighbours_Å": {"Ni–As": 2.37, "Pd–As": 2.51, "Sr–As": 3.22}, "neighbours": {"Sr1": "10 As at 3.33 to 3.40 Å", "Sr2": "10 As at 3.22 to 3.33 Å", "Ni": "5 As (1 at 2.37 and 4 at 2.45 Å) [NiAs₅ square pyramid]", "Pd": "5 As (1 at 2.51, 2 at 2.53 and 2 at 2.54 Å) [distorted PdAs₅ square pyramid]", "As1 and As4": "2 Ni at 2.45 Å, 2 Pd at 2.53 to 2.54 Å and 4 Sr at 3.22 to 3.36 Å", "As2": "1 Ni at 2.37 Å, 2 As at 2.61 Å and 6 Sr (4 at 3.33 and 2 at 3.37 Å)", "As3": "1 Pd at 2.51 Å, 2 As at 2.61 Å and 6 Sr (2 at 3.23 and 4 at 3.40 Å)"}, "shortest_distances_of_other_pairs_Å": {"Sr–Pd": 3.43, "Sr–Ni": 3.45, "Ni–Pd": 3.84}, "lowest_mixture_of_other_formulas": [{"formula": "Sr2Pd3As3", "space_group": "Immm", "share_of_atoms": 0.333, "formation_energy_eV_per_atom": -0.951, "structure_is_by_analogy": true}, {"formula": "SrNiAs2", "space_group": "Cmcm", "share_of_atoms": 0.292, "formation_energy_eV_per_atom": -0.81, "structure_is_from": "Alexandria"}, {"formula": "Sr3As4", "space_group": "Fdd2", "share_of_atoms": 0.219, "formation_energy_eV_per_atom": -1.151, "structure_is_from": "the Materials Project"}, {"formula": "NiAs2", "space_group": "Pnnm", "share_of_atoms": 0.156, "formation_energy_eV_per_atom": -0.28, "structure_is_from": "the Materials Project"}], "energy_above_that_mixture_meV_per_atom": 11}, "notes_on_the_results": {"notes": ["Through its 10 As, Sr1 shares faces with 6 Sr, 1 Ni and 4 Pd, edges with 8 Sr, and corners with 4 Sr and 6 Ni. Through its 10 As, Sr2 shares faces with 6 Sr, 4 Ni and 1 Pd, edges with 8 Sr, and corners with 4 Sr and 6 Pd. Through its 5 As, Ni shares faces with 5 Sr, edges with 4 Pd, and corners with 6 Sr and 4 Ni (Ni–As–Ni 132 to 134°). Through its 5 As, Pd shares faces with 5 Sr, edges with 4 Ni, and corners with 6 Sr and 4 Pd (Pd–As–Pd 124 to 125°).", "The formation energy is relative to fcc Sr (ferromagnetic in r²SCAN, unlike the real metal; the moments lower that metal by about 8 meV per Sr atom), ferromagnetic fcc Ni, fcc Pd (ferromagnetic in r²SCAN, unlike the real metal; the moments lower that metal by about 10 meV per Pd atom) and black As (not its usual form).", "No lower state came from starting with parallel or opposed spins."]}, "run_times": {"relaxation_and_ground_state": ["The learned potential PET-OMat, first guess at the structure, which DFT may not use (8 atoms): 8 s on 4 vCPUs (AMD EPYC).", "r²SCAN single point, 8 runs (8 atoms): from 14 s (240 k-points, light settings) to 31 s (512 k-points) on 4 vCPUs (AMD EPYC), summing to 2.9 min.", "r²SCAN single point, 4 runs (16 atoms, spin-polarised, light settings): from 19 s (108 k-points) to 26 s (120 k-points) on 16 vCPUs (AMD EPYC), summing to 92 s.", "r²SCAN relaxation, 2 runs (8 atoms): 17 s (216 k-points, 6 steps) and 21 s (512 k-points, 5 steps) on 16 vCPUs (AMD EPYC).", "r²SCAN single point with band energies (8 atoms, 280 k-points, bands at 238 k-points): 19 s on 16 vCPUs (AMD EPYC).", "Together these used 52 vCPU-minutes."]}}